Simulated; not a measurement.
{"material": "VPt₃ on Si(001)", "family": "metallic compounds on silicon and germanium", "design": {"semiconductor": "Si", "face": "(001)", "contact": "VPt3"}, "name": "VPt₃ on Si(001)", "semiconductor": "Si", "semiconductor_face": "(001)", "contact": "VPt3", "contact_structure": "relaxed from COD 2311011", "contact_space_group": "I4/mmm", "spin": "none, so any magnetic order is left out", "terminating_element": null, "segregated_element": null, "method": "Periodic cells of alternating semiconductor and contact, each with two interfaces and its own orientation of the contact, which takes the strain. The learned potential PET-MAD chose each cell's endings and arrangement. Our DFT code then relaxed all but the semiconductor's middle in r²SCAN (PAW, 480 eV). A barrier joins r²SCAN's Fermi level to the bulk's HSE06 band edges through the electrostatic potential in that middle, with spin–orbit coupling in the valence edge. It and the interface energy are means of the cell's two interfaces. The interface energy is against the bulk semiconductor and the strained contact, whose strain energy is the learned potential's, at the chemical potentials given, which are in the middle of any range that is left free, and against the pure element for any added atoms. That with no reservoir has each cell at the potentials that favour it least, of those that the two crystals allow. A relaxation has settled once its forces are under 0.12 eV/Å and the next step promises under 0.03 eV, or once they are under 0.35 eV/Å and two steps have gained under 0.03 eV.", "check_against_measurements": {"summary": "This method failed its comparison with measurements on such contacts. Against published barriers of 12 compound contacts on Si and Ge, half of them sputtered nitrides and most with one reading, it was 0.30 eV off (root mean square). The difference between two contacts was 0.36 eV off, which is worse than the 0.26 eV of predicting none, and had the right sign in only 7 of 18 pairs that differ by 0.2 eV or more. Three of the nitrides, including the worst miss, had an amorphous layer at the interface, which the calculation lacks, but it fails without them too. SiGe and interface energies are unchecked. So these values are this method's, and aren't known to be a real contact's.", "properties": {}}, "notes": ["every interface is clean and at 0 K; the search lets the outer 3 to 4 Å of each crystal mix, which for a reactive metal can take up most or all of the contact, as that may be only 11 Å thick", "the search is short and can miss the lowest arrangement, and the barriers have no image lowering or band bending", "the k-mesh is shifted to leave out the zone's centre, so states at a band's very edge aren't sampled; a negative barrier means that the Fermi level lies in the band, and its size is rough", "VASP supplied the band edges' small steps from the k-mesh to the true extrema, and the spin–orbit shift"], "caution": "Some of these results are doubtful; see the notes after them.", "electron_barrier_eV": 0.67, "hole_barrier_eV": 0.45, "hse06_band_gap_eV": 1.12, "interface_energy_J_per_m2": -1.16, "interface_energy_with_no_reservoir_J_per_m2": -0.75, "values_are": "means over the cells", "cells_without_a_result": 0, "barrier_standard_error_eV": 0.1, "barrier_standard_error_is": "from the 0.14 eV by which such a contact's cells usually scatter", "chemical_potentials_against_the_elements_eV": {"Si": 0.0, "V": -0.98, "Pt": -0.33}, "cells": [{"contact_face": "(001)", "contact_strains_percent": [-0.5, -0.5], "area_angstrom2": 74.0, "formula": "Pt57Si94V15", "electron_barrier_eV": 0.68, "hole_barrier_eV": 0.44, "interface_energy_J_per_m2": -0.79, "k_mesh": [4, 4, 1], "largest_force_eV_per_angstrom": 0.038, "relaxation_settled": true, "thickest_mixed_layer_angstrom": 3.5, "contact_atoms": 72, "contact_atoms_over_3.6_angstrom_from_the_semiconductors": 28, "structure_from_the_learned_potential": {"lattice_angstrom": [[3.846, 7.693, 0.0], [-7.693, 3.846, 0.0], [-4.934, -1.267, 39.268]], "species": ["V", "V", "V", "V", "V", "Pt", "Pt", "Pt", "Pt", "Pt", "Si", "Si", "Si", "Pt", "Si", "Pt", "Pt", "Pt", "Pt", "Pt", "Pt", "Si", "Si", "Pt", "Pt", "Si", "Si", "Pt", "Si", "Si", "Pt", "Pt", "Si", "Si", "Si", "Si", "Si", "Si", "Si", "Si", "Si", "Si", "Si", "Si", "Si", "Si", "Si", "Si", "Si", "Si", "Si", "Si", "Si", "Si", "Si", "Si", "Si", "Si", "Si", "Si", "Si", "Si", "Si", "Si", "Si", "Si", "Si", "Si", "Si", "Si", "Si", "Si", "Si", "Si", "Si", "Si", "Si", "Si", "Si", "Si", "Si", "Si", "Si", "Si", "Si", "Si", "Si", "Si", "Si", "Si", "Si", "Si", "Si", "Si", "Si", "Si", "Si", "Si", "Si", "Si", "Si", "Si", "Si", "Si", "Si", "Si", "Si", "Pt", "Si", "Si", "Pt", "Si", "Pt", "Si", "Pt", "Si", "Si", "Pt", "Pt", "Pt", "Pt", "Pt", "Pt", "Si", "Si", "Si", "Pt", "Pt", "Pt", "Pt", "V", "V", "Pt", "V", "V", "V", "Pt", "Pt", "Pt", "Pt", "Pt", "Pt", "Pt", "Pt", "Pt", "Pt", "V", "V", "V", "V", "V", "Pt", "Pt", "Pt", "Pt", "Pt", "Pt", "Pt", "Pt", "Pt", "Pt", "Pt", "Pt", "Pt", "Pt", "Pt"], "cartesian_positions_angstrom": [[-4.298, 2.59, -16.802], [-1.244, 4.847, -16.657], [1.958, 7.256, -16.634], [-3.396, 7.971, -16.619], [-6.575, 5.854, -16.622], [-3.864, 5.44, -16.497], [-1.516, 2.107, -16.411], [-3.058, 10.726, -16.408], [1.543, 4.656, -16.384], [-0.764, 7.557, -16.348], [-5.287, 4.361, -14.912], [0.677, 8.827, -14.89], [-4.513, 9.458, -14.823], [-2.977, 3.61, -14.753], [0.154, 5.97, -14.711], [-0.186, 3.656, -14.491], [-1.9, 9.261, -14.417], [-4.975, 6.975, -14.411], [0.087, 0.901, -14.385], [-2.191, 6.301, -14.263], [1.808, 7.14, -13.522], [-6.259, 3.421, -12.769], [-1.937, 3.78, -12.632], [0.294, 9.463, -12.511], [-4.278, 4.698, -12.514], [-1.773, 7.91, -12.428], [-1.053, 1.472, -12.346], [-3.914, 9.232, -12.294], [-5.118, 7.092, -12.004], [1.264, 5.591, -11.801], [0.248, 3.467, -11.614], [-1.742, 5.754, -11.318], [-4.035, 5.766, -10.385], [0.065, 9.076, -10.178], [-3.778, 10.308, -10.168], [-0.032, 1.347, -10.126], [0.07, 6.692, -10.009], [-1.878, 9.659, -8.903], [-1.972, 5.808, -8.904], [1.988, 5.896, -8.833], [-5.781, 5.67, -8.849], [-1.917, 1.842, -8.815], [1.901, 3.853, -7.591], [-1.901, 3.851, -7.566], [-2.002, 7.731, -7.53], [-5.694, 3.809, -7.431], [1.929, 7.711, -7.352], [-0.061, 7.691, -6.117], [-3.777, 3.847, -6.113], [-3.899, 7.696, -6.145], [-7.644, 3.84, -6.086], [0.005, 3.856, -6.166], [0.0, 9.616, -4.76], [-3.846, 5.77, -4.76], [-3.846, 9.616, -4.76], [0.0, 1.923, -4.76], [0.0, 5.77, -4.76], [1.923, 5.77, -3.4], [-1.923, 1.923, -3.4], [-1.923, 5.77, -3.4], [-1.923, 9.616, -3.4], [-5.77, 5.77, -3.4], [1.923, 7.693, -2.04], [-1.923, 3.846, -2.04], [-1.923, 7.693, -2.04], [-5.77, 3.846, -2.04], [-5.77, 7.693, -2.04], [-3.846, 7.693, -0.68], [-7.693, 3.846, -0.68], [0.0, 3.846, -0.68], [0.0, 7.693, -0.68], [-3.846, 3.846, -0.68], [-3.846, 9.616, 0.68], [0.0, 1.923, 0.68], [0.0, 5.77, 0.68], [0.0, 9.616, 0.68], [-3.846, 5.77, 0.68], [-1.923, 5.77, 2.04], [-1.923, 9.616, 2.04], [-5.77, 5.77, 2.04], [1.923, 5.77, 2.04], [-1.923, 1.923, 2.04], [-1.923, 7.693, 3.4], [-5.77, 3.846, 3.4], [-5.77, 7.693, 3.4], [1.923, 7.693, 3.4], [-1.923, 3.846, 3.4], [0.0, 3.846, 4.76], [0.0, 7.693, 4.76], [-3.846, 3.846, 4.76], [-3.846, 7.693, 4.76], [-3.846, 11.539, 4.76], [0.057, 5.773, 6.126], [-0.06, 9.627, 6.095], [-3.828, 5.758, 6.121], [-3.873, 9.608, 6.146], [-0.006, 1.924, 6.136], [-2.006, 1.969, 7.434], [-1.956, 9.603, 7.493], [-1.876, 5.747, 7.446], [-5.737, 5.759, 7.513], [1.939, 5.78, 7.589], [-1.886, 7.642, 8.817], [1.964, 7.817, 8.833], [-1.792, 3.852, 8.844], [1.847, 3.785, 8.914], [-5.785, 3.809, 8.878], [-3.86, 7.041, 10.069], [-0.123, 0.926, 10.159], [0.087, 7.782, 10.207], [-0.031, 3.366, 10.333], [-4.073, 3.562, 10.549], [-2.272, 4.969, 10.961], [-2.622, 8.547, 11.291], [-2.578, 10.873, 11.258], [-0.004, 5.737, 11.353], [-5.701, 6.578, 11.486], [-0.275, 9.33, 11.924], [0.185, 1.452, 12.655], [-4.566, 4.878, 12.7], [-1.561, 7.033, 12.883], [-4.254, 7.828, 12.963], [0.752, 4.217, 12.976], [-2.124, 1.565, 13.105], [-3.727, 10.186, 13.196], [-1.765, 4.57, 13.237], [-3.28, 3.21, 14.495], [2.698, 7.722, 14.649], [-5.761, 6.304, 14.738], [-2.518, 8.784, 14.785], [-5.964, 3.734, 14.872], [0.005, 8.24, 14.884], [-0.36, 5.671, 14.904], [-3.097, 6.064, 14.95], [2.258, 5.175, 14.986], [-0.648, 2.871, 14.968], [0.447, 1.332, 16.776], [-1.901, 4.422, 16.811], [-4.197, 7.528, 16.81], [1.208, 6.772, 16.837], [-1.045, 9.864, 16.741], [-3.777, 10.21, 16.804], [-2.236, 1.733, 16.725], [-4.541, 4.833, 16.788], [0.812, 4.041, 16.839], [-1.513, 7.158, 16.85], [-3.398, 3.299, 18.776], [-5.703, 6.343, 18.79], [-0.346, 5.595, 18.793], [-2.643, 8.682, 18.78], [2.747, 7.915, 18.761], [-6.08, 3.671, 18.768], [-0.734, 2.88, 18.764], [-3.024, 5.974, 18.796], [2.355, 5.216, 18.778], [0.041, 8.334, 18.777], [-4.552, 4.819, 20.789], [0.811, 4.032, 20.744], [-1.478, 7.136, 20.781], [-3.804, 10.204, 20.74], [-2.262, 1.774, 20.752], [-1.118, 9.836, 20.77], [0.454, 1.36, 20.74], [-1.85, 4.438, 20.781], [-4.185, 7.504, 20.736], [1.191, 6.766, 20.732]]}, "structure_relaxed_in_r2scan": {"lattice_angstrom": [[3.846, 7.693, 0.0], [-7.693, 3.846, 0.0], [-4.944, -1.257, 39.213]], "species": ["V", "V", "V", "V", "V", "Pt", "Pt", "Pt", "Pt", "Pt", "Si", "Si", "Si", "Pt", "Si", "Pt", "Pt", "Pt", "Pt", "Pt", "Pt", "Si", "Si", "Pt", "Pt", "Si", "Si", "Pt", "Si", "Si", "Pt", "Pt", "Si", "Si", "Si", "Si", "Si", "Si", "Si", "Si", "Si", "Si", "Si", "Si", "Si", "Si", "Si", "Si", "Si", "Si", "Si", "Si", "Si", "Si", "Si", "Si", "Si", "Si", "Si", "Si", "Si", "Si", "Si", "Si", "Si", "Si", "Si", "Si", "Si", "Si", "Si", "Si", "Si", "Si", "Si", "Si", "Si", "Si", "Si", "Si", "Si", "Si", "Si", "Si", "Si", "Si", "Si", "Si", "Si", "Si", "Si", "Si", "Si", "Si", "Si", "Si", "Si", "Si", "Si", "Si", "Si", "Si", "Si", "Si", "Si", "Si", "Si", "Pt", "Si", "Si", "Pt", "Si", "Pt", "Si", "Pt", "Si", "Si", "Pt", "Pt", "Pt", "Pt", "Pt", "Pt", "Si", "Si", "Si", "Pt", "Pt", "Pt", "Pt", "V", "V", "Pt", "V", "V", "V", "Pt", "Pt", "Pt", "Pt", "Pt", "Pt", "Pt", "Pt", "Pt", "Pt", "V", "V", "V", "V", "V", "Pt", "Pt", "Pt", "Pt", "Pt", "Pt", "Pt", "Pt", "Pt", "Pt", "Pt", "Pt", "Pt", "Pt", "Pt"], "cartesian_positions_angstrom": [[-4.267, 2.609, -16.79], [-1.25, 4.862, -16.611], [1.937, 7.247, -16.591], [-3.396, 7.941, -16.571], [-6.582, 5.828, -16.565], [-3.933, 5.427, -16.456], [-1.514, 2.103, -16.381], [-3.093, 10.694, -16.367], [1.551, 4.641, -16.362], [-0.755, 7.574, -16.335], [-5.274, 4.257, -14.889], [0.7, 8.847, -14.867], [-4.529, 9.449, -14.792], [-2.897, 3.674, -14.725], [0.11, 5.958, -14.686], [-0.138, 3.624, -14.471], [-1.794, 9.352, -14.429], [-4.97, 7.006, -14.335], [0.117, 0.886, -14.328], [-2.246, 6.418, -14.288], [1.798, 7.112, -13.498], [-6.215, 3.474, -12.712], [-1.977, 3.712, -12.548], [0.31, 9.436, -12.478], [-4.227, 4.721, -12.529], [-1.763, 7.955, -12.404], [-1.068, 1.413, -12.307], [-3.811, 9.227, -12.368], [-5.092, 7.208, -11.919], [0.932, 5.64, -11.858], [0.255, 3.408, -11.63], [-1.664, 5.784, -11.37], [-4.001, 5.833, -10.38], [0.04, 9.08, -10.127], [-3.79, 10.254, -10.181], [-0.049, 1.27, -10.096], [0.048, 6.712, -9.889], [-1.9, 9.662, -8.876], [-1.991, 5.812, -8.904], [1.992, 5.865, -8.83], [-5.779, 5.663, -8.868], [-1.922, 1.847, -8.795], [1.898, 3.834, -7.584], [-1.894, 3.856, -7.558], [-2.012, 7.729, -7.514], [-5.702, 3.82, -7.43], [1.924, 7.699, -7.354], [-0.064, 7.689, -6.116], [-3.782, 3.85, -6.115], [-3.904, 7.692, -6.139], [-7.648, 3.841, -6.087], [0.006, 3.855, -6.159], [0.0, 9.616, -4.76], [-3.846, 5.77, -4.76], [-3.846, 9.616, -4.76], [0.0, 1.923, -4.76], [0.0, 5.77, -4.76], [1.923, 5.77, -3.4], [-1.923, 1.923, -3.4], [-1.923, 5.77, -3.4], [-1.923, 9.616, -3.4], [-5.77, 5.77, -3.4], [1.923, 7.693, -2.04], [-1.923, 3.846, -2.04], [-1.923, 7.693, -2.04], [-5.77, 3.846, -2.04], [-5.77, 7.693, -2.04], [-3.846, 7.693, -0.68], [-7.693, 3.846, -0.68], [0.0, 3.846, -0.68], [0.0, 7.693, -0.68], [-3.846, 3.846, -0.68], [-3.846, 9.616, 0.68], [0.0, 1.923, 0.68], [0.0, 5.77, 0.68], [0.0, 9.616, 0.68], [-3.846, 5.77, 0.68], [-1.923, 5.77, 2.04], [-1.923, 9.616, 2.04], [-5.77, 5.77, 2.04], [1.923, 5.77, 2.04], [-1.923, 1.923, 2.04], [-1.923, 7.693, 3.4], [-5.77, 3.846, 3.4], [-5.77, 7.693, 3.4], [1.923, 7.693, 3.4], [-1.923, 3.846, 3.4], [0.0, 3.846, 4.76], [0.0, 7.693, 4.76], [-3.846, 3.846, 4.76], [-3.846, 7.693, 4.76], [-3.846, 11.539, 4.76], [0.058, 5.776, 6.125], [-0.056, 9.625, 6.096], [-3.835, 5.761, 6.118], [-3.861, 9.6, 6.143], [-0.003, 1.924, 6.128], [-1.993, 1.98, 7.428], [-1.944, 9.597, 7.503], [-1.881, 5.765, 7.443], [-5.748, 5.748, 7.5], [1.947, 5.775, 7.574], [-1.826, 7.655, 8.827], [2.031, 7.816, 8.81], [-1.76, 3.868, 8.818], [1.834, 3.783, 8.882], [-5.723, 3.803, 8.883], [-3.851, 7.148, 10.024], [-0.069, 0.956, 10.15], [0.165, 7.775, 10.165], [-0.031, 3.392, 10.331], [-4.057, 3.557, 10.595], [-2.286, 5.012, 10.936], [-2.634, 8.567, 11.337], [-2.555, 10.885, 11.273], [-0.041, 5.822, 11.427], [-5.681, 6.614, 11.468], [-0.245, 9.299, 11.889], [0.195, 1.458, 12.65], [-4.513, 4.962, 12.717], [-1.577, 7.066, 12.918], [-4.281, 7.832, 12.992], [0.69, 4.196, 12.95], [-2.12, 1.531, 13.067], [-3.728, 10.178, 13.214], [-1.8, 4.6, 13.227], [-3.283, 3.176, 14.441], [2.703, 7.729, 14.622], [-5.776, 6.304, 14.738], [-2.555, 8.786, 14.809], [-5.936, 3.736, 14.842], [-0.003, 8.237, 14.864], [-0.374, 5.658, 14.881], [-3.128, 6.073, 14.969], [2.24, 5.185, 14.986], [-0.67, 2.868, 14.976], [0.435, 1.341, 16.764], [-1.929, 4.423, 16.798], [-4.21, 7.535, 16.804], [1.188, 6.779, 16.816], [-1.048, 9.874, 16.722], [-3.793, 10.228, 16.796], [-2.247, 1.733, 16.746], [-4.565, 4.831, 16.787], [0.795, 4.052, 16.803], [-1.524, 7.168, 16.826], [-3.409, 3.302, 18.768], [-5.738, 6.355, 18.778], [-0.351, 5.604, 18.781], [-2.647, 8.683, 18.777], [2.736, 7.926, 18.748], [-6.09, 3.662, 18.758], [-0.726, 2.884, 18.747], [-3.032, 5.982, 18.779], [2.334, 5.226, 18.77], [0.019, 8.349, 18.772], [-4.573, 4.821, 20.771], [0.796, 4.034, 20.737], [-1.491, 7.129, 20.766], [-3.81, 10.224, 20.734], [-2.286, 1.795, 20.746], [-1.136, 9.835, 20.791], [0.428, 1.364, 20.734], [-1.864, 4.45, 20.752], [-4.193, 7.511, 20.71], [1.167, 6.776, 20.717]]}}, {"contact_face": "(110)", "contact_strains_percent": [-1.7, -6.2], "area_angstrom2": 59.2, "formula": "Pt45Si76V12", "electron_barrier_eV": 0.65, "hole_barrier_eV": 0.47, "interface_energy_J_per_m2": -1.54, "rough_electron_barriers_at_the_semiconductors_upper_and_lower_faces_from_the_field_in_its_middle_eV": [0.78, 0.52], "k_mesh": [4, 4, 1], "largest_force_eV_per_angstrom": 0.077, "relaxation_settled": true, "thickest_mixed_layer_angstrom": 4.7, "contact_atoms": 57, "contact_atoms_over_3.6_angstrom_from_the_semiconductors": 19, "structure_from_the_learned_potential": {"lattice_angstrom": [[-7.693, 0.0, 0.0], [-3.846, -7.693, 0.0], [2.129, -1.08, 38.861]], "species": ["V", "Pt", "Pt", "Pt", "Pt", "Pt", "V", "V", "Pt", "Si", "Pt", "Si", "Si", "Pt", "Pt", "Si", "Pt", "Pt", "Si", "Pt", "Si", "Pt", "Pt", "Si", "Si", "Pt", "Pt", "Si", "Si", "Si", "Si", "Si", "Si", "Si", "Si", "Si", "Si", "Si", "Si", "Si", "Si", "Si", "Si", "Si", "Si", "Si", "Si", "Si", "Si", "Si", "Si", "Si", "Si", "Si", "Si", "Si", "Si", "Si", "Si", "Si", "Si", "Si", "Si", "Si", "Si", "Si", "Si", "Si", "Si", "Si", "Si", "Si", "Si", "Si", "Si", "Si", "Si", "Si", "Si", "Si", "Si", "Si", "Si", "Si", "Si", "Si", "Si", "Pt", "Pt", "Pt", "Si", "Si", "Pt", "Pt", "Si", "Si", "Si", "Pt", "Pt", "Si", "Pt", "Pt", "Si", "Pt", "Si", "Pt", "V", "V", "V", "Pt", "Pt", "Pt", "Pt", "Pt", "Pt", "V", "V", "V", "Pt", "Pt", "Pt", "Pt", "Pt", "Pt", "Pt", "Pt", "Pt", "V", "V", "V", "Pt", "Pt", "Pt"], "cartesian_positions_angstrom": [[-3.989, -5.129, -16.934], [-4.061, -0.054, -17.211], [-3.923, -7.641, -17.235], [-7.93, -5.163, -17.114], [-7.944, -2.555, -17.072], [-3.632, -2.59, -16.59], [-5.942, -1.346, -15.919], [-9.738, -6.4, -15.773], [-5.786, -3.839, -15.458], [-9.539, -3.892, -15.728], [-6.09, -6.658, -15.555], [-3.708, -0.783, -14.873], [-4.025, -7.804, -14.821], [-4.059, -5.517, -14.145], [-7.936, -2.511, -14.342], [-6.746, -5.29, -13.745], [-9.146, -5.049, -13.616], [-5.624, -0.163, -13.426], [-5.628, -2.582, -13.282], [-1.971, -0.67, -13.198], [-1.968, -2.919, -12.521], [-4.06, -3.724, -11.862], [-7.456, -3.681, -11.793], [-3.82, -0.092, -11.697], [-0.058, -0.032, -11.666], [-5.787, -6.076, -11.608], [-9.617, -6.405, -11.14], [-3.876, -1.977, -10.265], [-7.652, -1.92, -10.24], [-3.882, -5.383, -10.19], [-7.655, -5.371, -10.188], [-1.923, -1.922, -8.923], [-5.76, -1.901, -8.852], [-5.765, -5.788, -8.83], [-9.622, -5.79, -8.786], [-1.928, -0.038, -7.508], [-1.918, -3.806, -7.514], [-5.767, -3.82, -7.495], [-5.762, -0.021, -7.452], [-7.703, 0.0, -6.122], [-3.834, 0.003, -6.115], [-7.691, -3.849, -6.132], [-3.842, -3.848, -6.133], [-3.846, -5.77, -4.76], [-7.693, -5.77, -4.76], [-7.693, -1.923, -4.76], [-3.846, -1.923, -4.76], [-5.77, -1.923, -3.4], [-1.923, -1.923, -3.4], [-5.77, -5.77, -3.4], [-9.616, -5.77, -3.4], [-5.77, 0.0, -2.04], [-1.923, 0.0, -2.04], [-5.77, -3.846, -2.04], [-9.616, -3.846, -2.04], [-3.846, -3.846, -0.68], [-7.693, -3.846, -0.68], [0.0, 0.0, -0.68], [-3.846, 0.0, -0.68], [-3.846, -1.923, 0.68], [-7.693, -1.923, 0.68], [-3.846, -5.77, 0.68], [-7.693, -5.77, 0.68], [-9.616, -5.77, 2.04], [-5.77, -5.77, 2.04], [-5.77, -1.923, 2.04], [-1.923, -1.923, 2.04], [-9.616, -3.846, 3.4], [-5.77, -3.846, 3.4], [-5.77, 0.0, 3.4], [-1.923, 0.0, 3.4], [-3.846, 0.0, 4.76], [0.0, 0.0, 4.76], [-3.846, -3.846, 4.76], [-7.693, -3.846, 4.76], [-7.648, -5.763, 6.101], [-3.891, -5.777, 6.116], [-3.839, -1.93, 6.129], [-7.704, -1.921, 6.162], [-5.751, -1.987, 7.499], [-1.95, -1.871, 7.537], [-9.608, -5.744, 7.352], [-5.778, -5.787, 7.555], [-2.025, -3.872, 8.798], [-5.624, 0.039, 8.694], [-5.878, -7.678, 9.012], [-5.764, -3.881, 8.952], [-3.683, -7.145, 10.109], [-7.779, -4.063, 10.294], [-3.868, -4.109, 10.371], [-7.431, -1.755, 10.458], [-9.499, -5.757, 10.567], [-7.832, -7.415, 10.446], [-1.75, -0.764, 11.491], [-3.873, -1.994, 11.433], [-4.24, -5.822, 12.131], [-8.154, -2.822, 12.538], [-5.875, -4.06, 12.41], [-9.815, -4.618, 12.574], [-6.718, -6.4, 12.582], [-5.974, -1.114, 12.394], [-2.598, -2.135, 13.662], [-9.746, -6.745, 13.69], [-4.406, -7.467, 13.861], [-4.867, -2.458, 14.107], [-7.704, -4.966, 14.274], [-3.849, -4.854, 14.646], [-3.729, 0.024, 14.702], [-7.616, -2.275, 14.82], [-9.587, -3.652, 15.929], [-5.639, -1.128, 16.027], [-5.755, -6.219, 15.912], [-9.625, -6.251, 15.982], [-5.733, -3.682, 15.985], [-1.804, -1.084, 16.08], [-3.782, -2.395, 17.467], [-11.496, -7.491, 17.571], [-7.667, -4.962, 17.508], [-7.625, -2.417, 17.473], [-7.645, -7.476, 17.437], [-3.796, -4.944, 17.401], [-5.715, -1.096, 18.874], [-5.702, -6.219, 18.875], [-9.573, -3.671, 18.885], [-5.723, -3.674, 18.921], [-1.866, -1.103, 18.878], [-9.587, -6.22, 18.962], [-3.765, -4.928, 20.307], [-7.634, -2.383, 20.223], [-7.6, -7.508, 20.185], [-7.732, -4.951, 20.375], [-3.778, -2.455, 20.321], [-11.47, -7.452, 20.389]]}, "structure_relaxed_in_r2scan": {"lattice_angstrom": [[-7.693, 0.0, 0.0], [-3.846, -7.693, 0.0], [2.114, -1.036, 38.858]], "species": ["V", "Pt", "Pt", "Pt", "Pt", "Pt", "V", "V", "Pt", "Si", "Pt", "Si", "Si", "Pt", "Pt", "Si", "Pt", "Pt", "Si", "Pt", "Si", "Pt", "Pt", "Si", "Si", "Pt", "Pt", "Si", "Si", "Si", "Si", "Si", "Si", "Si", "Si", "Si", "Si", "Si", "Si", "Si", "Si", "Si", "Si", "Si", "Si", "Si", "Si", "Si", "Si", "Si", "Si", "Si", "Si", "Si", "Si", "Si", "Si", "Si", "Si", "Si", "Si", "Si", "Si", "Si", "Si", "Si", "Si", "Si", "Si", "Si", "Si", "Si", "Si", "Si", "Si", "Si", "Si", "Si", "Si", "Si", "Si", "Si", "Si", "Si", "Si", "Si", "Si", "Pt", "Pt", "Pt", "Si", "Si", "Pt", "Pt", "Si", "Si", "Si", "Pt", "Pt", "Si", "Pt", "Pt", "Si", "Pt", "Si", "Pt", "V", "V", "V", "Pt", "Pt", "Pt", "Pt", "Pt", "Pt", "V", "V", "V", "Pt", "Pt", "Pt", "Pt", "Pt", "Pt", "Pt", "Pt", "Pt", "V", "V", "V", "Pt", "Pt", "Pt"], "cartesian_positions_angstrom": [[-3.961, -5.156, -16.834], [-4.071, -0.061, -17.174], [-3.864, -7.643, -17.223], [-7.9, -5.189, -17.099], [-7.866, -2.581, -17.12], [-3.712, -2.595, -16.591], [-5.962, -1.322, -15.874], [-9.709, -6.346, -15.766], [-5.84, -3.86, -15.459], [-9.533, -3.84, -15.782], [-6.084, -6.675, -15.539], [-3.663, -0.842, -14.874], [-3.999, -7.752, -14.782], [-4.067, -5.472, -14.128], [-7.962, -2.499, -14.404], [-6.774, -5.29, -13.741], [-9.166, -5.0, -13.612], [-5.556, -0.171, -13.444], [-5.654, -2.579, -13.328], [-1.955, -0.646, -13.179], [-1.986, -2.892, -12.513], [-4.104, -3.672, -11.859], [-7.468, -3.623, -11.818], [-3.817, -0.13, -11.698], [-0.081, -0.019, -11.672], [-5.805, -6.038, -11.604], [-9.627, -6.482, -11.11], [-3.886, -1.969, -10.227], [-7.673, -1.9, -10.225], [-3.856, -5.315, -10.194], [-7.691, -5.314, -10.222], [-1.935, -1.914, -8.906], [-5.778, -1.896, -8.838], [-5.79, -5.793, -8.868], [-9.653, -5.802, -8.791], [-1.936, -0.022, -7.506], [-1.904, -3.808, -7.511], [-5.765, -3.828, -7.504], [-5.766, -0.022, -7.433], [-7.712, 0.003, -6.118], [-3.834, 0.004, -6.108], [-7.684, -3.854, -6.132], [-3.837, -3.854, -6.14], [-3.846, -5.77, -4.76], [-7.693, -5.77, -4.76], [-7.693, -1.923, -4.76], [-3.846, -1.923, -4.76], [-5.77, -1.923, -3.4], [-1.923, -1.923, -3.4], [-5.77, -5.77, -3.4], [-9.616, -5.77, -3.4], [-5.77, 0.0, -2.04], [-1.923, 0.0, -2.04], [-5.77, -3.846, -2.04], [-9.616, -3.846, -2.04], [-3.846, -3.846, -0.68], [-7.693, -3.846, -0.68], [0.0, 0.0, -0.68], [-3.846, 0.0, -0.68], [-3.846, -1.923, 0.68], [-7.693, -1.923, 0.68], [-3.846, -5.77, 0.68], [-7.693, -5.77, 0.68], [-9.616, -5.77, 2.04], [-5.77, -5.77, 2.04], [-5.77, -1.923, 2.04], [-1.923, -1.923, 2.04], [-9.616, -3.846, 3.4], [-5.77, -3.846, 3.4], [-5.77, 0.0, 3.4], [-1.923, 0.0, 3.4], [-3.846, 0.0, 4.76], [0.0, 0.0, 4.76], [-3.846, -3.846, 4.76], [-7.693, -3.846, 4.76], [-7.667, -5.755, 6.088], [-3.885, -5.771, 6.105], [-3.847, -1.927, 6.134], [-7.708, -1.925, 6.157], [-5.761, -2.001, 7.505], [-1.95, -1.867, 7.546], [-9.613, -5.735, 7.362], [-5.786, -5.748, 7.511], [-2.016, -3.854, 8.823], [-5.697, 0.018, 8.685], [-5.858, -7.623, 8.942], [-5.76, -3.88, 8.963], [-3.752, -7.29, 10.174], [-7.774, -4.126, 10.32], [-3.854, -4.135, 10.398], [-7.535, -1.82, 10.673], [-9.539, -5.839, 10.486], [-7.791, -7.533, 10.38], [-1.768, -0.405, 12.016], [-3.81, -2.014, 11.501], [-4.34, -5.911, 12.225], [-8.181, -2.954, 12.638], [-5.839, -4.018, 12.382], [-9.842, -4.683, 12.489], [-6.951, -6.173, 12.323], [-5.906, -1.116, 12.367], [-2.647, -2.303, 13.69], [-9.523, -6.715, 13.588], [-3.998, -7.487, 14.104], [-4.929, -2.469, 14.106], [-7.694, -4.97, 14.23], [-3.831, -4.807, 14.626], [-3.614, -0.018, 14.618], [-7.637, -2.306, 14.848], [-9.566, -3.664, 15.996], [-5.597, -1.149, 15.988], [-5.742, -6.236, 15.839], [-9.621, -6.281, 15.904], [-5.733, -3.692, 16.011], [-1.791, -1.095, 16.07], [-3.783, -2.403, 17.486], [-11.49, -7.502, 17.586], [-7.656, -4.979, 17.489], [-7.591, -2.397, 17.496], [-7.643, -7.482, 17.422], [-3.791, -4.992, 17.388], [-5.691, -1.101, 18.882], [-5.707, -6.227, 18.864], [-9.549, -3.682, 18.845], [-5.715, -3.683, 18.942], [-1.862, -1.104, 18.876], [-9.574, -6.233, 18.967], [-3.748, -4.933, 20.211], [-7.641, -2.398, 20.243], [-7.58, -7.503, 20.136], [-7.771, -4.962, 20.468], [-3.735, -2.455, 20.338], [-11.48, -7.455, 20.411]]}}], "notes_on_the_results": {"notes": ["in all of its cells the two crystals have mixed, so the interface isn't abrupt: the barrier there is that of the mixed layer found, and not of the contact's own crystal and face, and the interface energy includes the heat of that reaction, as far as this thin cell and short search let it go", "the search could add or remove atoms at the chemical potentials given, as if from a reservoir, and the interface energy includes what that gained; had the two crystals been their only source, with pure elements left over, the same cells would give −0.75 J/m², or less if those elements reacted in turn"]}, "run_times": ["structure search with the learned potential PET-MAD, 4 runs (120 to 166 atoms): 518 to 988 s each on 16 vCPUs (AMD EPYC, Intel Xeon).", "r²SCAN relaxation in our DFT code, 2 runs (133 to 166 atoms): 329 to 495 s each on 16 vCPUs (Intel Xeon).", "r²SCAN single point in our DFT code (166 atoms): 1,151 s on 16 vCPUs (AMD EPYC).", "r²SCAN single point in our DFT code (133 atoms): 146 s on 16 vCPUs (AMD EPYC)."]}